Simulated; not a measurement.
{"formula": "SrPdIn5", "space_group": "P4/mmm", "property": "electric field gradients and quadrupole couplings", "method": {"name": "r²SCAN", "program": "our DFT code", "known_error": "In our tests on 74 crystals, 83 quadrupole couplings of various elements lay typically 10% from the measured ones, and within 25% four times in five, though small ones can be far off."}, "notes": ["The gradients are for atoms at rest. Vzz is the tensor's principal value of largest size. A coupling is the size of eQVzz/h, for the isotope's tabulated quadrupole moment Q (Stone, IAEA, INDC(NDS)-0833, 2021). A site's number counts its element's sites in the structure's order.", "Spin–orbit coupling is left out, which can move the gradients at and beside In. In our tests it moved some heavy elements' by next to nothing, and Bi's in Bi₂Se₃ by over half.", "The gradient at Pd is what is left of large parts that cancel. In our repeats of gradients over 0.3 × 10²¹ V/m² that passed our other checks, our DFT code's and VASP's sizes differed by over a quarter at 3 of 36 sites of Pd and 12 of 55 of Pt."], "caution": "Some of these results are doubtful; see the notes after them.", "structure": {"cell": {"a": 4.773, "c": 7.674}, "sites": [["Sr", "1a", 0, 0, 0], ["Pd", "1b", 0, 0, 0.5], ["In", "1c", 0.5, 0.5, 0], ["In", "4i", 0, 0.5, 0.3045]], "relaxed_in": "r²SCAN", "starting_structure": "a calculated one from the Alexandria database"}, "values": {"sites": {"Sr": {"Vzz_1e21_V_per_m2": 0.97, "asymmetry": 0.0, "isotope": "87Sr", "quadrupole_coupling_size_MHz": 7.13, "highest_NQR_line_MHz": 1.19}, "Pd": {"Vzz_1e21_V_per_m2": -0.72, "asymmetry": 0.0, "isotope": "105Pd", "quadrupole_coupling_size_MHz": 11.5, "highest_NQR_line_MHz": 3.44}, "In1": {"Vzz_1e21_V_per_m2": 5.32, "asymmetry": 0.0, "Vzz_axis": "along c", "isotope": "115In", "quadrupole_coupling_size_MHz": 99.4, "highest_NQR_line_MHz": 16.6}, "In2": {"Vzz_1e21_V_per_m2": 15.8, "asymmetry": 0.23, "Vzz_axis": "at right angles to c", "isotope": "115In", "quadrupole_coupling_size_MHz": 294, "highest_NQR_line_MHz": 48.8}}}, "ground_state": {"method": "r²SCAN", "program": "our DFT code", "energy_above_hull_meV_per_atom": 43, "magnetic_order": "none"}, "notes_on_the_results": {"notes": ["By Löwdin's projections, In1's p orbital along the axis of Vzz holds 0.60 electrons, and the two across it 0.67 each on average; In2's p orbital along the axis of Vzz holds 0.49 electrons, and the two across it 0.70 each on average. These counts move charge from anions to cations, so they compare only between sites with like neighbours, and to about 0.03 electron. In our tests such counts followed large changes of a gradient, but not always those of about 10%.", "At Sr and Pd, a coarser mesh of k-points may change the gradient by up to a quarter, or by 0.04 × 10²¹ V/m² where it is small."]}, "run_times": {"this_property": ["Our DFT code, r²SCAN single point with electric field gradients (7 atoms, 2,268 k-points): 13 s on 16 vCPUs (AMD EPYC).", "Our DFT code, r²SCAN single point with electric field gradients (7 atoms, 1,210 k-points): 19 s on 4 vCPUs (AMD EPYC).", "Our DFT code, r²SCAN single point (7 atoms, 512 k-points): 16 s on 4 vCPUs (AMD EPYC).", "Together these used 5.8 vCPU-minutes."]}}